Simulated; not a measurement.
{"material": "A free film of monoclinic (P2₁/c) HfO2 with (111) faces, 5 layers of cations thick, at its crystal's own lattice, with 6 × (H2O taken up) on each face of the cell", "series": ["A free film of monoclinic (P2₁/c) HfO2 with (111) faces, 5 layers of cations thick, at its crystal's own lattice, with both faces ended alike. What changes is the ending.", "A free film of HfO2 with faces that come from the fluorite cube's {111}, 5 layers of cations thick, at its crystal's own lattice, with 6 × (H2O taken up) on each face of the cell. What changes is the phase and its face.", "A free film of monoclinic (P2₁/c) HfO2 with (111) faces, 5 layers of cations thick, at its crystal's own lattice, with n × (H2O taken up) on each face of the cell. What changes is the number n.", "A free film of a compound in the phase monoclinic (P2₁/c) with (111) faces, 5 layers of cations thick, at its crystal's own lattice, with 6 × (H2O taken up) on each face of the cell. What changes is the compound."], "method": "Plane-wave PAW DFT in VASP 6.6.1, with static nuclei and a 600 eV cutoff, on a neutral periodic film of Hf20O52H24 with 14 Å of vacuum and a dipole correction. It was cut from the crystal's r²SCAN+rVV10 structure (indexed on a cell of 5.087, 5.183 and 5.249 Å at 90.0°, 99.3° and 90.0°), with a face of 7.262 × 7.377 Å at 114.9°. Energies are on a 1×2 k-mesh that is shifted off Γ. Levels are on a 2×2 one with Γ, which can miss a band's edge, and so are HSE06's energies, as differences from r²SCAN+rVV10's. One-shot HSE06 is HSE06's energy and levels on r²SCAN+rVV10's orbitals, without self-consistency. There is no vibrational energy, substrate or electrode. The learned potential PET-MAD, with an electrostatic term of ours, relaxed 2085 arrangements of a face on 3 cuts of the crystal, with the inside held, and then 80 whole films. With its steps, r²SCAN+rVV10 relaxed 5 structures, and this is the lowest that keeps the phase. The others ended +0.41, +0.41, +0.43 and +0.49 eV from it. No larger cell was searched, and no other phase unless the film fell into it. Every atom was free, with no symmetry. The other functionals' values are single points on that structure and on its crystal's. By our own marks, a film keeps its phase if at most a twentieth of its middle layers' bonds break, as few are new, and as vectors they lie within 0.42 Å of the crystal's on average. A bond that moves by over 1.2 Å counts as broken.", "known_errors": ["r²SCAN+rVV10's adsorption energies of water, with no vibrations, against 10 heats measured on oxides' powders: 39% off on average (our mark is 25%), and 10 are too large in size; the changes between them are 59% off (mark 50%), and 26 of 33 go the right way. This missed our marks.", "r²SCAN+rVV10's adsorption energies of water and ammonia, with no vibrations, against 6 from thermal desorption off single faces of TiO2 and MgO: 24% off on average (our mark is 25%), and 5 are too large in size; the changes between them are 40% off (mark 50%), and 6 of 6 go the right way. This met our marks.", "r²SCAN+rVV10's surface energies with water, against 7 measured on powders: 62% off on average (our mark is 25%), and 0 are too large in size; the changes between them are 92% off (mark 50%), and 13 of 17 go the right way. This missed our marks.", "The crystals' ionisation energies in HSE06, one-shot or self-consistent, against 9 from photoemission on oxides and GaN: 7% off on average (our mark is 10%), and 3 are too large in size; the changes between them are 71% off (mark 50%), and 24 of 27 go the right way. This missed our marks.", "A search with twice the effort, from another seed, found a lower form, by over 0.02 J/m², in 3 of 34 films with an ending or moved ions that keep their phase. The largest gain was 0.09 J/m², or 8% of their mean surface energy.", "The records give the forms so found, but a film with no such start may have missed as much.", "With hydrogen on the faces, the levels depend on which of several nearly tied arrangements is lowest. In 33 of our first 94 watered films with several forms, those within 0.1 eV of each other differed by over 0.5 eV in the vacuum's step, and by up to 1.9 eV, or 30% of an ionisation energy.", "In PBEsol, Quantum ESPRESSO's energies for each area differ from VASP's by 1.1% on average, in 82 of our bare films.", "On average over the 348 of our bare HfO2 films that had both, one-shot HSE06 differs from self-consistent HSE06 by 0.3% in the energy for each area, +0.05 eV (+0.6%) in the ionisation energy and +0.13 eV (+2.5%) in the gap.", "Another code, our DFT code, with its own PAW files, puts the polar, antipolar and tetragonal crystals' r²SCAN+rVV10 energies over the monoclinic's within 2.1 meV per cation of VASP's, and within 3.5%."], "doubts": ["Some of these results are doubtful; see the notes after them."], "thickness_at_the_crystal's_density_nm": 1.41, "r²SCAN+rVV10_phase": "Of the 64 bonds that its middle has as cut, it has broken 0, and it has made 0 new. As vectors they lie 0.03 Å from the crystal's. The coordination there is 6.8. So it keeps its phase.", "energies": {"about": "The film's energy over that of its crystal and the gases, for the area of its two faces, so it's their mean. The cell takes up 12 H2O, as free molecules at 0 K.", "surface_energy_J_per_m2": {"r²SCAN+rVV10": -0.738, "r²SCAN": -0.7, "PBEsol": -0.795, "LDA": -1.348, "one-shot HSE06": -0.475}, "the_compound's_usual_phase": "monoclinic (P2₁/c)", "the_film's_energy_over_that_phase's_crystal_and_the_gases_meV_per_cation": {"r²SCAN+rVV10": -223.7, "r²SCAN": -212.3, "PBEsol": -241.1, "LDA": -408.8, "one-shot HSE06": -144.0}, "coverage": "12.35 × (H2O taken up) per nm²", "energy_of_the_change_from_the_bare_film_eV": {"for": "each (H2O taken up)", "r²SCAN+rVV10": -1.247, "r²SCAN": -1.106, "PBEsol": -1.11, "LDA": -1.512, "one-shot HSE06": -0.923, "methods_agree_on_the_sign": "yes"}}, "r²SCAN+rVV10_stress": {"about": "The film's stress beyond its crystal's, as the mean of its two faces. It's positive where a face would shrink, and x is along the cell's first axis.", "surface_stress_N_per_m": {"xx": 0.23, "yy": -1.56, "xy": -0.11}}, "levels_eV": {"the_top's_vacuum_over_the_bottom's": {"r²SCAN+rVV10": 0.0, "r²SCAN": 0.0, "PBEsol": 0.0, "LDA": 0.0}, "about_the_edges": "Against the vacuum beside each face. The film's own edges are its last filled and first empty levels, wherever in the film they lie. The crystal's edges are those of the bulk, placed by the mean potential at the middle layers' cations, so they leave out surface states and confinement.", "the_film's_own_edges": {"r²SCAN+rVV10": {"top": {"ionisation_energy": 5.87, "electron_affinity": 1.08}, "bottom": {"ionisation_energy": 5.87, "electron_affinity": 1.08}, "gap": 4.79}, "one-shot HSE06": {"top": {"ionisation_energy": 6.61, "electron_affinity": 0.83}, "bottom": {"ionisation_energy": 6.61, "electron_affinity": 0.83}, "gap": 5.78}}, "the_crystal's_edges": {"r²SCAN+rVV10": {"top": {"ionisation_energy": 5.77, "electron_affinity": 1.21}, "bottom": {"ionisation_energy": 5.77, "electron_affinity": 1.21}, "gap": 4.56}, "one-shot HSE06": {"top": {"ionisation_energy": 6.5, "electron_affinity": 0.75}, "bottom": {"ionisation_energy": 6.5, "electron_affinity": 0.75}, "gap": 5.75}}, "change_in_the_crystal's_ionisation_energy_from_the_bare_film_as_the_faces'_mean": {"r²SCAN+rVV10": -1.59, "one-shot HSE06": -1.6, "methods_agree_on_the_sign": "yes"}}, "r²SCAN+rVV10_structure": {"about": "Coordinations are Hoppe's effective ones, with their weighted bond lengths. An anion's charge is Bader's, with its hydrogens'. A face's anions are those down to 1.2 Å under its outer layer of cations.", "space_group_within_0.05_A": "P-1", "its_cut_leaves_two_like_faces": true, "the_crystal": {"coordination": 6.8, "bond_A": 2.125, "bader_charge_e": 2.65, "anions": ["4 O on 3 cations at 2.08 Å, -1.30 e", "4 O on 4 cations at 2.19 Å, -1.35 e"]}, "layers_of_cations_from_the_top": {"coordination": [6.8, 6.8, 6.8, 6.8, 6.8], "bond_A": [2.125, 2.127, 2.122, 2.127, 2.125], "bader_charge_e": [2.67, 2.66, 2.65, 2.66, 2.67]}, "each_face's_anions_and_any_foreign_ones_inside": {"top": ["4 O on 3 cations at 2.09 Å, -1.30 e", "1 O on 4 cations at 2.18 Å, -1.34 e", "2 OH on 1 cation at 2.13 Å, -0.70 e", "4 OH on 2 cations at 2.16 Å, -0.69 e", "1 OH2 on 0 cations, +0.01 e", "2 OH2 on 1 cation at 2.24 Å, +0.01 e"], "bottom": ["4 O on 3 cations at 2.09 Å, -1.30 e", "1 O on 4 cations at 2.18 Å, -1.34 e", "2 OH on 1 cation at 2.13 Å, -0.70 e", "4 OH on 2 cations at 2.16 Å, -0.69 e", "1 OH2 on 0 cations, +0.01 e", "2 OH2 on 1 cation at 2.24 Å, +0.01 e"]}, "cell_A": [[7.262, 0.0, 0.0], [-3.105, 6.691, 0.0], [0.0, 0.0, 33.2]], "fractional_positions": {"H": "0.4343 0.8718 0.7898; 0.1157 0.7259 0.7675; 0.6059 0.6646 0.7635; 0.2207 0.0297 0.7621; 0.5753 0.2453 0.7525; 0.1192 0.1801 0.7475; 0.9955 0.5240 0.7474; 0.2263 0.4757 0.7152; 0.0164 0.3196 0.7055; 0.7026 0.4103 0.7008; 0.3912 0.2589 0.6884; 0.5299 0.5872 0.6831; 0.6694 0.9077 0.3169; 0.8080 0.2360 0.3115; 0.4965 0.0845 0.2992; 0.1829 0.1761 0.2943; 0.9729 0.0196 0.2848; 0.2038 0.9712 0.2526; 0.0800 0.3152 0.2524; 0.6242 0.2496 0.2474; 0.9788 0.4658 0.2378; 0.5933 0.8304 0.2365; 0.0834 0.7694 0.2325; 0.7647 0.6235 0.2102", "O": "0.3584 0.8775 0.7665; 0.9744 0.6399 0.7580; 0.0944 0.0409 0.7549; 0.6621 0.7696 0.7441; 0.1041 0.3809 0.7290; 0.5800 0.2191 0.7243; 0.8165 0.0180 0.6925; 0.2167 0.8621 0.6913; 0.7583 0.5373 0.6840; 0.4221 0.6317 0.6782; 0.3053 0.2421 0.6649; 0.9919 0.3646 0.6509; 0.5411 0.0304 0.6493; 0.9408 0.8463 0.6417; 0.1850 0.6871 0.6110; 0.5720 0.5141 0.6072; 0.1300 0.1706 0.5994; 0.7808 0.2791 0.5893; 0.6869 0.9051 0.5792; 0.3522 0.0142 0.5696; 0.9022 0.6695 0.5641; 0.2964 0.5018 0.5585; 0.5392 0.3375 0.5265; 0.9364 0.1676 0.5209; 0.4837 0.8216 0.5140; 0.1498 0.9348 0.5057; 0.0491 0.5597 0.4943; 0.7153 0.6729 0.4860; 0.2626 0.3270 0.4791; 0.6598 0.1571 0.4734; 0.9025 0.9928 0.4414; 0.2967 0.8251 0.4359; 0.8468 0.4804 0.4303; 0.5121 0.5895 0.4208; 0.4183 0.2156 0.4107; 0.0691 0.3240 0.4006; 0.6270 0.9805 0.3928; 0.0140 0.8076 0.3890; 0.2583 0.6484 0.3582; 0.6581 0.4645 0.3506; 0.2071 0.1301 0.3490; 0.8937 0.2527 0.3350; 0.7772 0.8632 0.3217; 0.4409 0.9576 0.3160; 0.9825 0.6326 0.3087; 0.3826 0.4767 0.3074; 0.6193 0.2758 0.2756; 0.0949 0.1144 0.2709; 0.5370 0.7252 0.2559; 0.1051 0.4544 0.2449; 0.2247 0.8552 0.2420; 0.8408 0.6177 0.2334", "Hf": "0.5097 0.9183 0.7097; 0.9305 0.8203 0.7073; 0.2598 0.9870 0.6306; 0.8265 0.0735 0.6298; 0.2822 0.4631 0.6246; 0.8559 0.5351 0.6223; 0.6218 0.6477 0.5479; 0.1870 0.7207 0.5441; 0.6504 0.1168 0.5398; 0.2170 0.1928 0.5374; 0.9819 0.3018 0.4626; 0.5486 0.3778 0.4602; 0.0119 0.7738 0.4559; 0.5772 0.8469 0.4521; 0.3431 0.9596 0.3777; 0.9169 0.0316 0.3754; 0.3726 0.4212 0.3702; 0.9393 0.5077 0.3693; 0.2686 0.6746 0.2927; 0.6894 0.5766 0.2902"}}, "notes_on_the_results": {"doubts": ["It lies on another cut of the crystal than the one that breaks the fewest bonds, on which it ended higher or left its phase. Its cut leaves part of a rumpled layer on each face, so each of its layers here joins parts of two. Like films may lie on either cut, and a difference between them can be mainly due to that.", "The bare film that its change counts from lies on another cut of the crystal, so that change includes rearranging the film from one cut to the other.", "Some of its molecules are on no cation, and can turn at little cost, so its levels and the vacuum's step are those of just one of many nearly tied arrangements."]}, "run_times": ["a crystal's r²SCAN+rVV10 relaxation in VASP, with steps from PET-MAD (12 atoms): 473 s on 16 vCPUs (AMD EPYC).", "a search of the faces with the learned potential PET-MAD, 7 runs (60 to 96 atoms): 140 to 2,204 s each on 16 vCPUs (AMD EPYC, Intel Xeon).", "a film's r²SCAN+rVV10 relaxation in VASP, with steps from PET-MAD (60 atoms): 1,004 s on 16 vCPUs (AMD EPYC).", "a film's r²SCAN+rVV10 relaxation in VASP, with steps from PET-MAD, 5 runs (96 atoms): 414 to 1,664 s each on 32 vCPUs (AMD EPYC, Intel Xeon).", "relaxations with the learned potential PET-MAD, 3 runs (60 to 96 atoms): 54 to 71 s each on 8 vCPUs (AMD EPYC, Intel Xeon).", "a film's single points in VASP, in r²SCAN+rVV10, r²SCAN, PBEsol and the LDA, with Bader's charges by critic2 (96 atoms): 1,083 s on 32 vCPUs (AMD EPYC).", "a film's one-shot HSE06 single point in VASP, after one in r²SCAN+rVV10 (96 atoms): 1,410 s on 32 vCPUs (AMD EPYC).", "a crystal's single points in VASP, in r²SCAN+rVV10, r²SCAN, PBEsol and the LDA, with Bader's charges by critic2 (12 atoms): 330 s on 8 vCPUs (AMD EPYC).", "a crystal's one-shot HSE06 single point in VASP, after one in r²SCAN+rVV10, 2 runs (12 atoms): 135 to 345 s each on 8 vCPUs (AMD EPYC).", "a crystal's single points in VASP, in r²SCAN+rVV10, r²SCAN, PBEsol and the LDA, with Bader's charges by critic2 (12 atoms): 176 s on 16 vCPUs (AMD EPYC).", "a film's single points in VASP, in r²SCAN+rVV10, r²SCAN, PBEsol and the LDA, with Bader's charges by critic2 (60 atoms): 888 s on 16 vCPUs (AMD EPYC).", "a film's one-shot HSE06 single point in VASP, after one in r²SCAN+rVV10 (60 atoms): 1,817 s on 16 vCPUs (AMD EPYC).", "a molecule's r²SCAN+rVV10 relaxation in VASP, and its single points in the other functionals (3 atoms): 457 s on 16 vCPUs (AMD EPYC)."]}